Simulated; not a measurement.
{"formula": "MgV4O9", "space_group": "P4/n", "property": "magnetic ground state among collinear orders", "method": {"name": "r²SCAN+U (U = 1 eV on V)", "program": "dft", "known_error": "On oxides and halides with a U in our tests, it told rightly whether a magnet has a net moment or is an antiferromagnet in 158 of 184, missed measured ordered moments by 0.3 μB on average, and gave an order to 10 of 11 that really have none. Its competing phases and elements may have used one too. Put on one zero, their energies agreed within 0.13 meV per atom in nine of ten, but about one magnetic run in fifty ended in another state."}, "notes": ["The moments are spins alone, and a site's is that within a sphere whose radius is about 0.4 of its atom's shortest bond.", "A label such as O2 counts that element's sites, in the structure's order.", "A U can give moments to a compound with one d electron that really has none, as it does the metal SrVO₃, and VO₂, whose ions really pair."], "caution": "Some of these results are doubtful; see the notes after them.", "structure": {"origin_choice": 2, "cell": {"a": 8.165, "c": 4.821}, "sites": [["Mg", "2c", 0.25, 0.25, 0.317], ["V", "8g", 0.0338, 0.6584, 0.1401], ["O", "2a", 0.25, 0.75, 0], ["O", "8g", 0.0138, 0.3164, 0.5376], ["O", "8g", 0.0472, 0.1455, 0.0426]], "relaxed_in": "r²SCAN+U (U = 1 eV on V)", "starting_structure": "a calculated one from the Alexandria database"}, "values": {"magnetic_order": "antiferromagnetic", "kind_of_order_is_decided_in_this_method": true, "net_moment_μB_per_formula_unit": 0.0, "site_moments_μB": {"V": [0.71, -0.71], "O2": [0.1, -0.1]}, "list_of_orders": [{"order": "the ground state's order (spins opposed in all of the V–V pairs at 2.98 Å, none at 3.03 Å, none at 3.82 Å, all at 4.36 Å and none at 4.40 Å)", "energy_meV_per_magnetic_atom": -2.2}, {"order": "spins opposed in half of the V–V pairs at 2.98 Å, half at 3.03 Å, all at 3.82 Å, half at 4.36 Å and half at 4.40 Å", "energy_meV_per_magnetic_atom": -2.2}, {"order": "spins opposed in none of the V–V pairs at 2.98 Å, half at 3.03 Å, all at 3.82 Å, none at 4.36 Å and half at 4.40 Å", "energy_meV_per_magnetic_atom": -2.0}, {"order": "spins opposed in all of the V–V pairs at 2.98 Å, none at 3.03 Å, none at 3.82 Å, none at 4.36 Å and all at 4.40 Å", "energy_meV_per_magnetic_atom": -1.8}, {"order": "parallel spins", "energy_meV_per_magnetic_atom": 0}]}, "ground_state": {"method": "r²SCAN+U", "program": "dft", "energy_above_hull_meV_per_atom": 57}, "notes_on_the_results": {"notes": ["By their coarse meshes of k-points, the list's energies can be several meV off.", "Spins are opposed in all of the V–V pairs at 2.97 Å and in none at 3.03 Å. The pairs that O bridges at over 140° are V–O–V at 3.83 Å (141°), all parallel.", "This is the lowest state found from 30 collinear starts. The list's distances and energies, per V, are from rougher runs with fewer k-points, on the structure relaxed from parallel spins. With the two compared states relaxed and with the full k-points, this state lies 2.9 meV per V below parallel spins. The list leaves out further states, from −1.7 up.", "The electrons with a U may settle in several states, and this is the lowest that a search found in this cell."]}}